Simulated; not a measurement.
{"material": "amorphous Hf₄₄Y₃₁Al₂₅ oxide", "nominal_atomic_percent": {"Al": 9.19, "Hf": 16.18, "O": 63.24, "Y": 11.4}, "how_its_cells_were_made": "The learned potential PET-MAD-S 1.6 cooled 6 melts of about 99 atoms (starting temperature 4300 to 4500 K) at 95 to 300 K/ps, with its pressure corrected to DFT's, to 45% of their starting temperature, and then to 300 K in a few ps. VASP, in r²SCAN+rVV10 without spin, then relaxed each glass's atoms and volume at 0 K. Springs kept the hot anions from pairing. So fast a quench leaves more disorder than a real glass has, and the composition may really crystallise or unmix.", "cell": "Number 4 of 6. One cell's values scatter about the glass's.", "atoms_in_the_cell": {"Al": 9, "Hf": 16, "O": 62, "Y": 11}, "structure": {"method": "A learned potential's quench, last relaxed in r²SCAN+rVV10 by our DFT code.", "cubic_cell_side_angstrom": 10.747, "positions_angstrom": {"Al": [[3.39, 6.69, 9.39], [9.74, 1.02, 3.73], [10.26, 9.18, 1.94], [7.74, 8.34, 4.22], [4.18, 7.9, 6.75], [3.58, 5.47, 1.22], [5.64, 7.53, 0.83], [10.12, 0.65, 0.53], [0.9, 6.47, 0.41]], "Hf": [[10.07, 0.85, 7.29], [2.48, 10.2, 1.82], [0.99, 6.95, 3.42], [8.02, 8.61, 10.28], [1.09, 9.54, 5.36], [6.62, 5.46, 5.57], [1.86, 1.42, 9.59], [7.95, 2.9, 2.41], [9.7, 4.06, 7.16], [2.13, 2.53, 5.97], [4.18, 0.16, 5.28], [0.83, 9.17, 9.35], [4.83, 3.4, 7.68], [6.93, 9.36, 7.3], [4.59, 2.63, 0.24], [9.68, 3.61, 10.42]], "O": [[3.0, 1.12, 0.79], [0.11, 5.7, 7.67], [5.79, 5.23, 7.56], [3.65, 8.92, 1.02], [0.52, 2.17, 0.3], [9.86, 8.13, 9.41], [9.14, 2.33, 6.09], [6.05, 10.53, 5.94], [1.24, 9.02, 3.24], [1.81, 7.38, 9.94], [6.42, 2.18, 7.62], [0.58, 3.85, 5.94], [5.25, 7.08, 5.61], [3.58, 3.8, 1.7], [4.96, 9.04, 7.79], [7.55, 7.62, 8.43], [8.69, 1.85, 0.47], [4.94, 7.39, 9.95], [6.27, 9.14, 0.83], [9.05, 9.87, 0.69], [10.51, 0.25, 2.34], [3.09, 4.09, 6.84], [9.15, 8.44, 3.18], [2.69, 6.39, 4.27], [0.38, 9.51, 7.3], [7.35, 6.89, 0.51], [3.51, 2.5, 9.23], [3.24, 8.93, 5.61], [6.28, 9.06, 3.59], [2.56, 10.32, 9.22], [8.47, 4.37, 1.13], [7.95, 1.02, 3.46], [9.95, 2.67, 3.09], [4.86, 6.44, 1.98], [10.55, 7.4, 1.44], [0.86, 9.72, 0.62], [8.78, 4.8, 9.08], [10.6, 5.36, 3.27], [3.88, 10.16, 3.3], [3.58, 5.2, 10.25], [5.94, 3.53, 9.8], [0.38, 4.82, 0.28], [8.26, 0.16, 7.49], [6.0, 2.54, 1.87], [8.42, 5.41, 6.4], [10.29, 0.14, 5.18], [5.57, 0.9, 10.71], [5.57, 3.72, 5.62], [2.5, 3.04, 4.02], [5.26, 1.38, 4.08], [0.47, 7.51, 5.39], [3.99, 1.72, 6.53], [3.13, 6.9, 7.68], [1.2, 1.74, 7.67], [7.35, 6.62, 4.0], [8.14, 8.5, 5.92], [2.12, 0.52, 5.23], [7.23, 4.03, 3.84], [2.06, 6.17, 1.74], [6.94, 9.99, 9.29], [10.59, 0.27, 9.44], [9.53, 2.5, 8.61]], "Y": [[1.79, 5.72, 6.31], [1.06, 3.64, 2.43], [9.54, 7.35, 7.27], [6.81, 5.59, 9.38], [4.68, 9.78, 9.9], [4.38, 7.9, 3.71], [7.03, 1.77, 5.6], [4.7, 3.35, 3.6], [7.35, 1.45, 9.36], [6.08, 0.09, 2.34], [8.71, 6.2, 2.36]]}}, "density": {"method": "The volume that VASP's r²SCAN+rVV10 gave after the learned potential's quench.", "known_error": "It was 4% from the measured density (root mean square) in 45 oxide glasses and dense films.", "g_per_cm3": 6.78}, "thermal_conductivity": {"method": "Calculated by the harmonic theory of Allen and Feldman, in r²SCAN+rVV10 without spin, by our plane-wave PAW DFT code. That relaxed the cell's atoms again at its volume, to 0.003 eV/Å, and found its force constants by perturbation theory, at 500 eV and Γ. They were interpolated to 4×4×4 wavevectors, with the long-ranged forces of the Born charges. A mode's diffusivity sums its couplings to the others by the heat flux, and we gave that sum's delta function a Gaussian's standard deviation of 1.2 meV, which is four spacings of the lower half of the modes. The modes have Bose–Einstein statistics, and the structure is frozen at every temperature. Anharmonicity, the long free paths of sound waves, any electrons' heat and a film's interfaces are left out.", "known_error": "It usually reads low, and it failed its check on films. For about 55 bulk oxide glasses at room temperature, it gave a median 0.8 of the measured value, and 0.65 to 1.1 for eight in ten. About a quarter of those were measured as diffusivities, which we multiplied by our own heat capacities. For 19 oxide and nitride films the median was 0.8 too, but that range was 0.5 to 1.6, and it predicted the changes between one laboratory's films no better than assuming none. In–Zn and In–Ga–Zn oxides read 0.45 to 0.75, and no oxide of Hf or Zr could be checked. Other temperatures are nearly unchecked, and the cold values can be much lower still, as Si₃N₄'s was at 100 K.", "at_300_k_w_per_m_k": 0.878, "along_x_y_and_z_at_300_k_w_per_m_k": [0.87, 0.871, 0.893], "by_temperature_w_per_m_k": {"100 K": 0.425, "150 K": 0.596, "200 K": 0.722, "250 K": 0.813, "300 K": 0.878, "400 K": 0.959, "500 K": 1.0, "600 K": 1.03}}, "dielectric_response": {"method": "Perturbation theory in r²SCAN+rVV10 by our DFT code, on a shifted 2×2×2 mesh, with the ions' part from the harmonic modes at Γ. One soft mode can dominate that part in a cell.", "known_error": "These weren't themselves checked against measurements. In 356 oxide cells both constants were a median 2% above those of a method in VASP, whose static constant erred by about 25% against measured oxides. That one was 1.6 to 1.8 times too high for five of nine films with much La or Zr, and only 0.4 to 0.6 of the four highest measured constants, those of Nb₂O₅, SrTa₂O₆, LaLuO₃ and a bismuth borate.", "electronic_dielectric_constant": 3.85, "static_dielectric_constant": 20.2, "mean_born_charges_e": {"Al": 2.87, "Hf": 4.76, "O": -2.32, "Y": 3.81}}, "notes_on_the_results": {"remarks": ["1 of the 6 melts showed Bragg peaks at first, and ended amorphous only when cooled again, faster."]}, "run_times": ["r²SCAN+rVV10 relaxation, perturbation theory with a field and Allen–Feldman sums in our DFT code (98 atoms): 562 s on 16 vCPUs (AMD EPYC)."]}